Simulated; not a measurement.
{"material": "amorphous SiO₂/largely crystalline HfO₂ with an oxide layer of 50% Ba and 50% La", "family": "dipole layers between amorphous silica and largely crystalline hafnia", "design": {"dopant": "Ba", "codopant": "La", "share": 50}, "added_cations_1e14_per_cm2": {"Ba": 3.63, "La": 3.63}, "method": "Learned potentials made this structure. NEP89 quenched the two films, and PET-MAD relaxed them, and then, with every mass set to 25 u, melted the middle of the stack at 5000 K, held it at 3200 K for 4.5 ps, cooled it to 1400 K in 9 ps and then to 100 K, and relaxed it. r²SCAN at 500 eV (PAW, Γ point, dipole correction) then relaxed it for up to 12 steps, towards 0.12 eV/Å. Atoms tagged 0 stayed where the potentials put them, and those tagged 2 moved as one body. The undoped stacks' and crystalline oxides' values were calculated beforehand in the DFT code, with the same PAW files. A threshold shift is the vacuum step of a blank, which is the same stack with a layer of HfO₂, less this stack's.", "check_against_measurements": "This method missed its check: for six elements, differences between mean shifts were 0.32 V off, where 0.25 was allowed and predicting no change gives 0.44. That supports a large change's direction, and not its size. The other quantities are unchecked. No measured shift was compared for Ba.", "limits": "There is no silicon channel, gate metal or fixed charge, and the layer was put at the interface by hand. The potentials have no explicit long-range electrostatics. PET-MAD's energies favour large dipoles more than r²SCAN's do, so it probably exaggerates differences between layers. The slab's free faces can set its gap. The melt's height is fixed by an assumed volume for each oxide, which the added thickness mostly repeats.", "note": "This is one small glass. Its step scatters from glass to glass by 0.6 to 1.2 V, depending on the layer, so only the mean of many is a prediction. A state's shares are as the DFT code divides it among the atoms, and another division would give other shares.", "zero_of_the_shifts": "The blank only adds HfO₂ to HfO₂, which should shift nothing, yet its vacuum step lies 0.26 ± 0.05 V from that of the stack with no layer, for an unknown cause. So the zero of these shifts is unsure by about that much, and those from the blank were mostly more negative than the measured ones.", "threshold_shift_of_all_cells_V": {"mean": -1.017, "standard_error": 0.071, "cells": 128, "mean_from_the_stack_with_no_layer": -0.752}, "r2SCAN": {"vacuum_step_hafnia_less_silica_eV": -0.58, "slab_gap_eV": 3.675, "highest_filled_state_shares": {"Si": 0.04, "O": 0.95, "Hf": 0.0, "La": 0.01, "Ba": 0.0}, "lowest_empty_state_shares": {"Si": 0.0, "O": 0.45, "Hf": 0.4, "La": 0.1, "Ba": 0.04}, "threshold_shift_V": 0.183, "largest_force_left_eV_per_angstrom": 0.078, "dopants": {"Ba": {"effective_coordination_number": 6.97, "oxygen_bond_angstrom": 2.803, "share_of_its_oxygens_on_Si": 0.54, "share_of_its_oxygens_on_Hf": 0.54}, "La": {"effective_coordination_number": 5.12, "oxygen_bond_angstrom": 2.398, "share_of_its_oxygens_on_Si": 0.45, "share_of_its_oxygens_on_Hf": 0.55}}, "Si_O_Si_bridges": 42, "oxygens_on_one_Si": 12, "O_O_bonds": 0}, "structure_from_the_learned_potentials": {"cell_angstrom": [10.5, 10.5, 31.0], "elements": "Si O O Si Si Si Si O O Si Si O Si O O O O O O Si O O Si O O O O Si O Si O Si O O O O O O Si O O O Si O Si O Si Si O Si O Si Si O O Si O O O O O O O Si O Si O O O O O O O O O O Hf O O O O O O Hf Hf O Hf Hf Hf Hf O Hf O O Hf Hf Hf O O O O O O Hf Hf O O O O O O O Hf O O Hf O O O O O Hf O Hf O O O O O O O Hf O Hf O Hf Hf O O O Hf O Hf Hf O O O O La La O Ba O La Ba Ba O O Ba O La O", "tags": "111001111100101010001101100110101000101010111000011100101001101101110101111211211211111112111211211121221121112122111221211122121221121121112211111111111111111111", "positions_angstrom": [[0.9, 10.228, 13.383], [3.538, 4.718, 10.831], [1.694, 8.825, 13.208], [3.596, 3.694, 6.856], [5.059, 10.08, 8.676], [8.146, 2.572, 12.193], [8.727, 6.822, 13.139], [10.041, 10.12, 12.526], [1.799, 0.981, 12.831], [5.018, 6.259, 15.957], [6.963, 6.134, 8.443], [6.933, 4.547, 8.734], [9.16, 10.309, 11.214], [4.485, 0.013, 5.465], [3.822, 7.996, 12.066], [4.47, 0.942, 7.98], [4.203, 0.203, 12.315], [0.477, 1.61, 8.123], [4.698, 9.013, 7.528], [1.615, 8.083, 7.315], [1.656, 7.035, 11.091], [10.208, 5.976, 9.592], [4.222, 6.594, 6.809], [0.428, 4.737, 11.889], [5.878, 2.891, 10.52], [10.227, 4.294, 7.465], [6.672, 10.283, 8.842], [4.495, 9.33, 11.503], [6.935, 2.803, 13.225], [5.058, 1.201, 6.462], [6.396, 6.938, 16.507], [3.952, 9.093, 6.064], [10.066, 0.144, 9.961], [4.401, 7.62, 5.528], [2.312, 8.982, 6.105], [0.42, 6.954, 7.242], [9.845, 7.05, 12.008], [8.428, 6.353, 7.741], [3.046, 3.612, 9.798], [5.656, 6.439, 7.551], [5.227, 10.263, 16.517], [4.059, 3.789, 8.403], [3.2, 1.564, 12.194], [3.053, 2.147, 10.673], [7.184, 3.258, 9.692], [4.502, 2.638, 6.012], [7.608, 0.792, 7.943], [0.862, 3.185, 7.94], [8.03, 2.126, 8.815], [7.155, 7.939, 11.081], [0.429, 10.368, 14.914], [0.31, 6.14, 11.066], [9.959, 5.845, 7.981], [2.048, 3.235, 6.84], [8.396, 8.932, 10.875], [10.395, 0.1, 8.376], [6.789, 7.112, 9.758], [1.39, 3.783, 9.366], [3.802, 5.15, 6.207], [4.228, 9.63, 9.961], [2.33, 6.315, 13.575], [8.996, 0.065, 7.514], [3.86, 2.618, 13.219], [2.336, 7.484, 12.508], [0.916, 9.347, 8.115], [10.256, 4.219, 13.257], [8.103, 0.988, 11.678], [6.073, 9.012, 11.685], [6.688, 1.162, 6.627], [9.005, 5.286, 13.681], [2.917, 7.122, 7.723], [7.311, 6.829, 12.281], [3.928, 2.329, 21.427], [1.24, 0.698, 21.21], [9.304, 7.518, 21.779], [6.855, 0.28, 25.535], [6.676, 8.06, 18.137], [8.193, 7.347, 19.123], [8.785, 6.057, 23.895], [3.625, 2.981, 18.593], [6.215, 2.649, 18.153], [10.049, 4.016, 23.153], [9.747, 6.37, 16.694], [7.859, 3.13, 19.645], [9.33, 5.652, 18.511], [1.737, 4.124, 17.038], [1.862, 3.994, 19.034], [4.263, 8.235, 20.817], [0.306, 2.436, 22.269], [5.383, 5.857, 24.404], [8.855, 5.077, 20.586], [5.654, 2.38, 22.51], [6.66, 1.745, 20.751], [3.696, 9.448, 24.363], [7.166, 10.297, 20.84], [10.395, 5.952, 22.573], [7.722, 7.635, 23.188], [3.451, 4.917, 20.171], [1.105, 2.021, 18.854], [7.807, 9.398, 17.125], [6.767, 4.858, 25.378], [4.486, 5.233, 17.157], [0.487, 7.558, 23.658], [5.615, 9.899, 24.344], [1.48, 7.975, 19.004], [6.628, 8.367, 21.49], [7.529, 2.723, 23.445], [6.58, 6.001, 22.615], [1.304, 3.744, 21.008], [3.958, 10.102, 21.525], [2.107, 2.52, 23.279], [2.195, 8.021, 20.844], [2.859, 0.592, 23.107], [6.181, 7.927, 24.515], [5.442, 6.915, 19.541], [6.842, 0.752, 17.461], [4.148, 7.261, 22.455], [6.501, 0.312, 22.727], [4.741, 4.144, 23.381], [3.403, 8.905, 18.718], [3.629, 6.588, 24.906], [3.036, 4.166, 22.136], [7.151, 5.034, 18.622], [10.233, 0.752, 19.698], [8.664, 9.314, 23.806], [10.008, 0.848, 23.25], [2.595, 0.556, 16.829], [9.02, 2.444, 25.484], [1.631, 8.094, 16.919], [1.956, 5.683, 22.872], [4.576, 1.334, 23.931], [5.07, 4.404, 18.935], [6.197, 4.188, 20.704], [8.297, 0.973, 24.365], [9.288, 3.707, 18.129], [10.273, 9.328, 22.617], [8.422, 4.1, 24.579], [9.123, 10.046, 20.998], [0.249, 9.477, 18.791], [9.424, 2.34, 20.767], [2.579, 7.716, 23.662], [1.574, 9.647, 23.411], [7.076, 6.098, 20.657], [3.4, 9.309, 16.742], [5.294, 5.238, 14.725], [3.942, 7.463, 15.777], [8.257, 3.601, 10.93], [9.537, 2.77, 13.042], [5.184, 4.37, 12.27], [1.635, 5.967, 15.706], [7.654, 1.497, 15.875], [0.156, 2.106, 16.291], [6.084, 9.79, 19.178], [3.207, 0.924, 19.591], [3.765, 2.713, 15.905], [7.572, 4.195, 15.745], [0.817, 6.008, 19.045], [8.696, 7.942, 14.265], [6.684, 0.102, 13.944], [8.393, 1.086, 18.795], [9.775, 8.694, 16.185], [0.65, 4.064, 14.564]]}, "structure_after_r2SCAN": {"cell_angstrom": [10.5, 10.5, 31.0], "elements": "Si O O Si Si Si Si O O Si Si O Si O O O O O O Si O O Si O O O O Si O Si O Si O O O O O O Si O O O Si O Si O Si Si O Si O Si Si O O Si O O O O O O O Si O Si O O O O O O O O O O Hf O O O O O O Hf Hf O Hf Hf Hf Hf O Hf O O Hf Hf Hf O O O O O O Hf Hf O O O O O O O Hf O O Hf O O O O O Hf O Hf O O O O O O O Hf O Hf O Hf Hf O O O Hf O Hf Hf O O O O La La O Ba O La Ba Ba O O Ba O La O", "tags": "111001111100101010001101100110101000101010111000011100101001101101110101111211211211111112111211211121221121112122111221211122121221121121112211111111111111111111", "positions_angstrom": [[0.942, 10.032, 13.277], [3.563, 4.688, 10.823], [1.721, 8.613, 13.177], [3.596, 3.694, 6.856], [5.059, 10.08, 8.676], [8.149, 2.474, 12.203], [8.899, 6.754, 13.117], [10.041, 9.928, 12.469], [1.783, 0.802, 12.703], [5.577, 6.028, 15.887], [6.963, 6.134, 8.443], [6.933, 4.547, 8.734], [9.199, 10.252, 11.15], [4.485, 0.013, 5.465], [3.939, 8.033, 12.037], [4.47, 0.942, 7.98], [4.251, 0.238, 12.314], [0.477, 1.61, 8.123], [4.698, 9.013, 7.528], [1.615, 8.083, 7.315], [1.791, 6.935, 11.031], [10.241, 5.959, 9.577], [4.222, 6.594, 6.809], [0.534, 4.659, 11.828], [5.855, 2.84, 10.474], [10.227, 4.294, 7.465], [6.672, 10.283, 8.842], [4.608, 9.386, 11.521], [6.972, 2.678, 13.268], [5.058, 1.201, 6.462], [6.999, 6.658, 16.386], [3.952, 9.093, 6.064], [10.147, 0.164, 9.963], [4.401, 7.62, 5.528], [2.312, 8.982, 6.105], [0.42, 6.954, 7.242], [9.98, 6.995, 11.961], [8.428, 6.353, 7.741], [3.052, 3.591, 9.796], [5.656, 6.439, 7.551], [5.755, 10.16, 16.574], [4.059, 3.789, 8.403], [3.175, 1.512, 12.166], [3.039, 2.12, 10.652], [7.173, 3.246, 9.69], [4.502, 2.638, 6.012], [7.608, 0.792, 7.943], [0.862, 3.185, 7.94], [8.03, 2.126, 8.815], [7.22, 7.939, 11.067], [0.442, 10.19, 14.796], [0.424, 6.072, 11.019], [9.959, 5.845, 7.981], [2.048, 3.235, 6.84], [8.467, 8.883, 10.72], [10.395, 0.1, 8.376], [6.793, 7.055, 9.8], [1.39, 3.783, 9.366], [3.802, 5.15, 6.207], [4.273, 9.636, 9.979], [2.702, 6.168, 13.44], [8.996, 0.065, 7.514], [3.71, 2.608, 13.222], [2.512, 7.375, 12.427], [0.916, 9.347, 8.115], [10.334, 4.127, 13.175], [8.158, 0.904, 11.659], [6.186, 9.051, 11.681], [6.688, 1.162, 6.627], [9.075, 5.182, 13.549], [2.917, 7.122, 7.723], [7.447, 6.94, 12.346], [4.746, 1.999, 21.322], [2.013, 0.367, 21.057], [10.155, 7.199, 21.661], [7.681, -0.038, 25.42], [7.356, 7.751, 18.02], [8.919, 7.061, 18.944], [9.611, 5.738, 23.78], [4.361, 2.667, 18.427], [6.938, 2.382, 18.135], [10.875, 3.698, 23.038], [10.396, 6.065, 16.558], [8.611, 2.845, 19.576], [10.024, 5.329, 18.365], [2.467, 3.715, 16.818], [2.6, 3.651, 18.836], [4.95, 7.934, 20.646], [1.118, 2.117, 22.148], [6.209, 5.538, 24.289], [9.573, 4.765, 20.436], [6.472, 2.082, 22.425], [7.467, 1.44, 20.673], [4.522, 9.13, 24.248], [7.967, 9.973, 20.727], [11.222, 5.648, 22.481], [8.548, 7.316, 23.073], [4.196, 4.598, 20.043], [1.868, 1.67, 18.675], [8.361, 9.132, 16.935], [7.594, 4.54, 25.263], [5.084, 5.081, 17.156], [1.314, 7.239, 23.543], [6.441, 9.581, 24.229], [2.17, 7.655, 18.861], [7.512, 8.027, 21.369], [8.355, 2.405, 23.33], [7.403, 5.681, 22.513], [2.134, 3.366, 20.852], [4.726, 9.785, 21.409], [2.933, 2.201, 23.164], [2.916, 7.671, 20.707], [3.686, 0.273, 22.992], [7.007, 7.609, 24.4], [6.167, 6.648, 19.444], [7.488, 0.501, 17.438], [4.95, 6.988, 22.296], [7.327, -0.006, 22.612], [5.567, 3.825, 23.266], [4.011, 8.711, 18.582], [4.455, 6.27, 24.791], [3.839, 3.844, 21.999], [7.862, 4.769, 18.49], [10.988, 0.449, 19.562], [9.49, 8.996, 23.691], [10.834, 0.53, 23.135], [3.045, 0.145, 16.198], [9.846, 2.125, 25.369], [2.287, 7.731, 16.804], [2.782, 5.364, 22.757], [5.402, 1.016, 23.816], [5.796, 4.116, 18.816], [6.938, 3.91, 20.589], [9.123, 0.654, 24.25], [9.989, 3.384, 18.018], [11.103, 9.016, 22.496], [9.248, 3.781, 24.464], [9.922, 9.753, 20.909], [0.899, 9.123, 18.654], [10.225, 2.039, 20.64], [3.405, 7.397, 23.547], [2.4, 9.328, 23.296], [7.819, 5.821, 20.542], [4.005, 9.034, 16.556], [5.696, 4.971, 14.676], [4.605, 7.297, 15.597], [8.214, 3.546, 10.962], [9.586, 2.688, 12.989], [5.186, 4.246, 12.289], [2.182, 5.58, 15.565], [8.195, 1.27, 15.828], [0.742, 1.875, 16.09], [6.783, 9.462, 19.121], [4.002, 0.645, 19.526], [4.543, 2.211, 15.707], [8.06, 3.896, 15.649], [1.547, 5.656, 18.847], [9.04, 7.784, 14.318], [7.575, -0.53, 14.127], [9.11, 0.728, 18.717], [10.435, 8.398, 16.191], [0.712, 3.997, 14.497]]}, "run_times": ["melt and quench of 2 cells with the learned potential PET-MAD, 64 runs (162 atoms): 1,986 to 5,332 s each on 4 vCPUs (AMD EPYC, Intel Xeon).", "r²SCAN relaxation, 128 runs (162 atoms): 138 to 1,000 s each on 16 vCPUs (AMD EPYC, Intel Xeon).", "HSE06 single point, 4 runs (162 atoms): 457 to 751 s each on 16 vCPUs (AMD EPYC)."]}